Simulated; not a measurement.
{"formula": "Zn3Te2Se", "space_group": "Cc", "property": "point defect", "of": {"defect": "interstitial Se"}, "method": {"name": "HSE06 supercell at one k-point, with the atoms held where r²SCAN+rVV10 left them after a search in PBEsol, and corrected for its size", "program": "VASP 6.6.1, with our DFT code for the band gap and the permittivities, and pydefect 0.10.1 for the correction", "known_error": "This sort of defect wasn't checked systematically, but donors' levels deeper than 0.1 eV were 0.3 eV from measured ones on average, and anion vacancies' 0.5 eV."}, "notes": ["Charges from +2 to −2 were calculated, in a supercell of 48 atoms whose images lie 11.1 Å apart. There, at one mean-value k-point, away from Γ, VASP relaxed 16 defect structures with PBEsol, and then, with r²SCAN+rVV10, the best at each charge that the defect held. A relaxation stops, often at its first step in the second functional, once it is predicted to gain under 4 meV more in the first or 8 meV in the second, and that gain is counted. One that runs out of steps may have up to 50 meV left. The size correction (after Kumagai and Oba) uses a static permittivity of 10.1 to 10.2 by axis.", "Only its likeliest places were calculated, so a lower one may have been missed. Only the nearest neighbours are listed, so longer bonds may be left out.", "The remaining notes are on the crystal's structure and ground state.", "The gap in r²SCAN+rVV10 is typically 20 to 30% too narrow, by our tests.", "With spin–orbit coupling a gap in r²SCAN+rVV10 is usually too narrow, so it needn't be nearer the real one than the gap without."], "caution": "Some of these results are doubtful; see the notes after them.", "structure": {"cell": {"a": 7.269, "b": 12.589, "c": 7.265, "beta": 109.43}, "sites": [["Zn", "4a", 0, 0.0751, 0], ["Zn", "4a", 0.0044, 0.2396, 0.5187], ["Zn", "4a", 0.0268, 0.4165, 0.0199], ["Te", "4a", 0.3847, 0.0846, 0.1374], ["Te", "4a", 0.3854, 0.253, 0.6371], ["Se", "4a", 0.3853, 0.42, 0.1382]], "relaxed_in": "r²SCAN+rVV10", "starting_structure": "a calculated one from the Alexandria database"}, "values": {"host_band_gap_eV": 2.23, "stable_charges": [2, 0], "further_charges_may_be_stable": true, "transition_levels": [{"charges": "+2/0", "above_valence_band_eV": 0.27, "below_conduction_band_eV": 1.96}]}, "ground_state": {"method": "r²SCAN+rVV10", "program": "our DFT code", "energy_above_hull_meV_per_atom": 13, "magnetic_order": "none"}, "notes_on_the_results": {"notes": ["VASP then ran HSE06 on six of the defect's structures and on the perfect cell, with the atoms held. Those are the states that were stable in r²SCAN or might become so, and the hybrid hasn't tested any other charge. The valence-band top is the perfect cell's highest level, moved by r²SCAN's step from its k-point to the true top, and the gap of 2.2 eV is HSE06's by our DFT code. These values leave out spin–orbit coupling, which narrows the ground state's gap by 0.21 eV.", "As the Fermi level rises through the gap, the defect's charge goes from +2 to 0. (+2/0) lies 0.27 eV above the valence-band top and 1.96 eV below the conduction-band bottom. It takes more than one electron at once, but there the charge +1 lies 0.02 eV higher, so near that a negative U isn't shown. No negative state was found to be stable in the gap (though the crossing (0/−2) lies only 0.05 eV inside the conduction band).", "Counting from the valence-band top, the study from r²SCAN+rVV10's energies, in the same gap, has (+2/+1) at 0.21 eV; (+1/0) at 0.25 eV; (0/−1) at 2.18 eV; (−1/−2) at 2.20 eV.", "At a charge of 0, it has 1 Se at 2.34 Å and 2 Zn at 2.38 to 2.43 Å, and one Se atom has moved 1.3 Å away from it. At a charge of +2, it has 1 Zn at 2.39 Å and 2 Te at 2.59 Å, and one Zn atom has moved 1.1 Å away from it.", "That near the valence-band top, and at so high a charge, (+2/0) may not lie in the gap at all, given the error of the correction for the cell's size."]}, "run_times": {"this_property": ["Our DFT code, r²SCAN single point, 2 runs (12 atoms): 22 s (5×5×5 k-mesh) and 29 s (36 k-points) on 4 vCPUs.", "Our DFT code, r²SCAN single point with band energies, 2 runs (12 atoms, 36 k-points): 11 s (bands at 83 k-points) and 11 s (bands at 19 k-points) on 16 vCPUs (AMD EPYC).", "Our DFT code, r²SCAN single point with band energies (12 atoms, 4×4×4 k-mesh, bands at 4 k-points): 25 s on 4 vCPUs (AMD EPYC).", "Our DFT code, HSE06 single point with band energies (12 atoms, 36 k-points, bands at 2 k-points): 2.5 min on 16 vCPUs (AMD EPYC).", "Our DFT code, r²SCAN DFPT Γ-point phonons, permittivity and Born charges with their ground state (12 atoms, 60 k-points, 5×5×5 k-mesh for the density and further k-points of its own for the field's response): 3.7 min on 16 vCPUs (AMD EPYC).", "pydefect, finite-size charge corrections, 25 runs: 1 to 4 s each on 4 vCPUs (AMD EPYC), summing to 50 s.", "Its runs, timed or not, include those on the perfect crystal, and the semilocal search for the defect's structures."]}}